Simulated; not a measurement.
{"formula": "La2YRhO6", "space_group": "P2_1/c", "property": "point defect", "of": {"defect": "Ho on La's site"}, "method": {"name": "DD-RSH-CAM supercell at one k-point, with the atoms held where r²SCAN left them after a search in PBEsol, and corrected for its size, with the 4f electrons of Ho held in the core, as many as Ho³⁺ has", "program": "VASP 6.6.1, with our DFT code for the band gap and the permittivities, and pydefect 0.10.1 for the correction", "known_error": "This sort of defect wasn't checked systematically, but donors' levels deeper than 0.1 eV were 0.4 eV from measured ones on average, and anion vacancies' 0.2 eV; any level at which the 4f shell of Ho gains or loses an electron is missing, and so is any charge that needs one."}, "notes": ["Charges from +2 to −2 were calculated, in a supercell of 80 atoms whose images lie 11.4 Å apart. There, at one mean-value k-point, away from Γ, VASP relaxed 16 defect structures with PBEsol, and then, with r²SCAN, the best at each charge that the defect held. A relaxation stops, often at its first step in the second functional, once it is predicted to gain under 4 meV more in the first or 8 meV in the second, and that gain is counted. One that runs out of steps may have up to 50 meV left. The size correction (after Kumagai and Oba) uses a static permittivity of 21 to 23 by axis.", "VASP then ran DD-RSH-CAM on three of the defect's structures and on the perfect cell, with the atoms held. Those are the states that were stable in r²SCAN or might become so, and the hybrid hasn't tested any other charge. The valence-band top is the perfect cell's highest level, moved by r²SCAN's step from its k-point to the true top, and the gap of 4.9 eV is DD-RSH-CAM's by our DFT code. DD-RSH-CAM's share of exact exchange falls from 100% at short range to 19% at long range, which is the inverse of the crystal's electronic permittivity, and is half way between at 0.3 Å. Where a band edge is made of d levels whose shell isn't full, DD-RSH-CAM's gap can be far too wide: by 1 to 3 eV in the monoxides from MnO to NiO (Liu et al., 2020, J. Phys.: Condens. Matter 32, 015502). In our tests it is 0.7 eV too wide in TiO₂, whose shell is empty, and in LiCoO₂, whose cobalt has no moment, it is 6.5 eV where HSE06 gives 4.2.", "The 4f electrons of Ho are held in the core, so any band edge, level or trapping that they would bring is left out.", "An electron that might trap itself beside it wasn't sought. Only the nearest neighbours are listed, so longer bonds may be left out.", "The remaining notes are on the crystal's structure and ground state.", "In our tests on compounds of Rh, Ir, Pd, Pt or Au with oxygen or a halogen, the gap in r²SCAN was typically 30 to 50% narrower than HSE06's, which may itself be too wide."], "caution": "Some of these results are doubtful; see the notes after them.", "values": {"host_band_gap_eV": 4.95, "stable_charges": null, "transition_levels": [{"charges": "+1/0", "above_valence_band_eV": null, "below_conduction_band_eV": null}]}, "structure": {"cell": {"a": 5.712, "b": 5.904, "c": 9.88, "beta": 124.25}, "sites": [["La", "4e", 0.2673, 0.0536, 0.7509], ["Y", "2a", 0, 0, 0], ["Rh", "2d", 0.5, 0, 0.5], ["O", "4e", 0.1536, 0.0382, 0.2612], ["O", "4e", 0.2649, 0.6949, 0.0554], ["O", "4e", 0.3678, 0.2098, 0.0563]], "relaxed_in": "r²SCAN", "starting_structure": "a calculated one from the Alexandria database"}, "ground_state": {"method": "r²SCAN", "program": "our DFT code", "energy_above_hull_meV_per_atom": 32, "magnetic_order": "none"}, "notes_on_the_results": {"notes": ["The study in r²SCAN has these doubts. A hole traps itself beside it by 0.50 eV, and in the perfect crystal by 0.46 eV, so the defect hardly binds it, and the energy and levels at a charge of +1 aren't counted. The hybrid ran only on its structures, so a level beside a charge of +1 isn't settled here either.", "As the Fermi level rises through the gap, the defect's charge seems to go from +1 to 0. (+1/0) isn't settled, and came out 1.01 eV above the valence-band top and 3.94 eV below the conduction-band bottom. No negative state was found to be stable in the gap.", "Counting from the valence-band top, the study from r²SCAN's energies, in HSE06's gap of 3.6 eV, has (+1/0) at 0.50 eV. That puts (+1/0) 3.13 eV below HSE06's conduction-band bottom. That study's energy at a charge of +1 isn't plain r²SCAN's, whose self-interaction tends to spread a carrier. The trapped hole's energy is taken from its orbital, as calculated in the same structure without that carrier. Not all of that study's levels are settled.", "At a charge of 0, it has 7 O at 2.28 to 2.91 Å, where La had 7 O at 2.40 to 2.89 Å. At a charge of +1, with one unpaired electron and 84% of the atoms' spin on one Rh, it has 7 O at 2.25 to 3.01 Å, where La had 7 O at 2.40 to 2.89 Å.", "With self-interaction taken out, the study in r²SCAN traps a hole 0.50 eV from the valence-band top, at a charge of +1. Methods can differ by half an eV or more on such a carrier, even on one structure."]}, "run_times": {"this_property": ["Our DFT code, r²SCAN DFPT permittivity and Born charges with their ground state (20 atoms, 60 k-points, further k-points of its own for the field's response): 22 s on 16 vCPUs (Intel Xeon).", "Our DFT code, RPA@r²SCAN dielectric matrix at one q-point with its ground state (20 atoms, 2 k-points, 1,149 empty bands, 150 eV screening cutoff): 46 s on 16 vCPUs (Intel Xeon).", "Our DFT code, DD-RSH-CAM single point (20 atoms, 36 k-points): 2.2 min on 16 vCPUs (Intel Xeon).", "Our DFT code, DD-RSH-CAM's screened stand-in single point with band energies (20 atoms, 36 k-points, bands at 6 k-points): 5.9 min on 16 vCPUs (Intel Xeon).", "Our DFT code, r²SCAN single point (20 atoms, 36 k-points): 19 s on 4 vCPUs (Intel Xeon).", "Our DFT code, HSE06 single point with band energies (20 atoms, 36 k-points, bands at 6 k-points): 3.5 min on 16 vCPUs (Intel Xeon).", "Our DFT code, r²SCAN single point with band energies (20 atoms, 80 k-points, bands at 4 k-points): 24 s on 4 vCPUs (Intel Xeon).", "Our DFT code, r²SCAN DFPT Γ-point phonons, permittivity and Born charges with their ground state (20 atoms, 60 k-points, further k-points of its own for the field's response): 96 s on 16 vCPUs (Intel Xeon).", "pydefect, finite-size charge corrections, 25 runs: 2 to 4 s each on 4 vCPUs, summing to 62 s.", "Its runs, timed or not, include those on the perfect crystal, and the semilocal search for the defect's structures."]}}